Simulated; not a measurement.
{"formula": "CaHfSiO5", "space_group": "C2/c", "property": "phonon spectrum", "method": {"name": "harmonic phonons by finite displacements in r²SCAN", "program": "Our DFT code for the forces and phonopy 4.13 for the interpolation, with our own scripts for the force constants and sums", "known_error": "In our tests of r²SCAN, 11 of 136 crystals with a measured structure had an imaginary mode, and in 7 crystals whose lowest mode was at 20i to 73i cm⁻¹, VASP's lay within 9 cm⁻¹ of it."}, "notes": ["The force constants are from frozen waves at 6 distinct wavevectors, on a superlattice that is at least 11 Å across.", "The LO–TO splitting is from Born charges and ε∞ found by perturbation theory in our DFT code with r²SCAN.", "The optical frequencies at Γ are without the shift of the longitudinal modes.", "The zone's boundary is listed only where a wave doubles the cell.", "The dispersion's lines are in the reciprocal axes of the conventional cell, and run from Γ up to the wave that doubles the primitive cell. A point with * is interpolated, which is least sure for the lowest branches, and can make a real mode imaginary. At ζ = 0 the longitudinal modes have their shift for that direction.", "A negative frequency is an imaginary one.", "Wavevectors q are in the reciprocal axes of the conventional cell. After ≡ comes the shortest equivalent one.", "The values leave out spin–orbit coupling.", "The remaining notes are on the crystal's structure and ground state.", "The gap in r²SCAN is typically 20 to 30% too narrow, by our tests."], "caution": "Some of these results are doubtful; see the notes after them.", "values": {"has_imaginary_modes": true, "most_imaginary_frequency_cm-1": -62, "most_imaginary_at": "q = (1, 0, 0) ≡ (0, 1, 0)", "highest_frequency_cm-1": 1013, "optical_frequencies_at_gamma_cm-1": [-51, -16, 103, 105, 138, 164, 169, 174, 191, 194, 208, 220, 231, 238, 262, 280, 284, 288, 301, 309, 312, 316, 353, 373, 391, 420, 440, 484, 501, 514, 534, 542, 542, 566, 568, 575, 770, 848, 858, 872, 880, 883, 900, 920, 982], "highest_longitudinal_frequency_at_gamma_cm-1": 1005, "frequencies_at_zone_boundary_cm-1": {"q = (1, 0, 0) ≡ (0, 1, 0)": [-62, -21, 74, 84, 117, 122, 136, 148, 153, 175, 188, 189, 219, 225, 238, 247, 250, 265, 269, 273, 277, 293, 313, 317, 332, 364, 366, 370, 436, 475, 491, 501, 524, 526, 537, 560, 566, 575, 578, 765, 867, 867, 881, 882, 884, 921, 953, 1011], "q = (1/2, 1/2, 0)": [-55, 28, 60, 76, 94, 119, 137, 152, 168, 184, 184, 193, 194, 218, 220, 230, 242, 249, 268, 272, 282, 309, 322, 330, 334, 355, 366, 386, 436, 460, 470, 505, 534, 543, 548, 551, 568, 569, 577, 778, 855, 871, 880, 886, 893, 904, 948, 1011], "q = (1/2, 1/2, 1/2)": [-20, 22, 79, 98, 101, 120, 135, 142, 165, 166, 186, 187, 205, 217, 225, 241, 244, 257, 279, 281, 292, 299, 311, 326, 336, 340, 373, 379, 430, 458, 486, 488, 503, 534, 541, 557, 568, 580, 706, 734, 862, 868, 871, 877, 902, 904, 945, 1009], "q = (1, 0, 1/2) ≡ (0, 1, 1/2)": [8, 8, 106, 106, 118, 118, 136, 136, 160, 160, 187, 187, 222, 222, 250, 250, 258, 258, 273, 273, 283, 283, 319, 319, 330, 330, 381, 381, 462, 462, 480, 480, 512, 512, 547, 547, 575, 575, 706, 706, 868, 868, 880, 880, 896, 896, 984, 984], "q = (0, 0, 1/2)": [29, 29, 66, 66, 97, 97, 128, 128, 161, 161, 191, 191, 206, 206, 233, 233, 254, 254, 283, 283, 302, 302, 311, 311, 336, 336, 393, 393, 417, 417, 496, 496, 529, 529, 541, 541, 569, 569, 730, 730, 855, 855, 877, 877, 910, 910, 983, 983]}, "dispersion_cm-1": {"(ζ, 0, 0)": {"ζ = 0": [-51, -12, 0, 0, 0, 105, 105, 138, 165, 169, 174, 191, 208, 211, 231, 234, 241, 280, 284, 288, 295, 301, 312, 316, 353, 373, 391, 393, 420, 440, 490, 501, 514, 534, 542, 556, 565, 570, 575, 770, 858, 871, 872, 883, 900, 920, 982, 983], "ζ = 1/2*": [-40, -29, 60, 80, 98, 122, 128, 150, 175, 176, 178, 199, 209, 217, 226, 229, 235, 257, 275, 280, 297, 300, 309, 324, 343, 349, 366, 392, 439, 453, 472, 502, 510, 528, 551, 559, 569, 571, 583, 779, 856, 872, 878, 882, 901, 904, 971, 989], "ζ = 1": [-62, -21, 74, 84, 117, 122, 136, 148, 153, 175, 188, 189, 219, 225, 238, 247, 250, 265, 269, 273, 277, 293, 313, 317, 332, 364, 366, 370, 436, 475, 491, 501, 524, 526, 537, 560, 566, 575, 578, 765, 867, 867, 881, 882, 884, 921, 953, 1011]}, "(0, ζ, 0)": {"ζ = 0": [-51, -16, 0, 0, 0, 103, 105, 138, 164, 169, 174, 192, 194, 208, 220, 238, 241, 262, 284, 288, 288, 309, 312, 316, 323, 353, 373, 413, 440, 475, 484, 514, 532, 542, 542, 552, 565, 568, 575, 770, 848, 872, 875, 880, 883, 920, 982, 1005], "ζ = 1/2*": [-62, -21, 50, 68, 110, 121, 126, 144, 158, 159, 173, 196, 213, 218, 228, 231, 237, 253, 262, 279, 296, 300, 316, 322, 335, 350, 374, 387, 438, 475, 489, 504, 534, 538, 543, 557, 563, 568, 576, 766, 855, 873, 876, 880, 882, 923, 967, 1010], "ζ = 1": [-62, -21, 74, 84, 117, 122, 136, 148, 153, 175, 188, 189, 219, 225, 238, 247, 250, 265, 269, 273, 277, 293, 313, 317, 332, 364, 366, 370, 436, 475, 491, 501, 524, 526, 537, 560, 566, 575, 578, 765, 867, 867, 881, 882, 884, 921, 953, 1011]}, "(0, 0, ζ)": {"ζ = 0": [-51, 0, 0, 0, 56, 105, 108, 138, 169, 174, 179, 191, 198, 208, 231, 238, 251, 280, 284, 288, 299, 301, 309, 312, 316, 353, 373, 391, 420, 440, 495, 501, 514, 534, 542, 547, 565, 575, 682, 770, 848, 858, 872, 883, 900, 920, 982, 982], "ζ = 1/4*": [-39, 39, 42, 57, 74, 103, 105, 141, 163, 168, 186, 190, 203, 208, 233, 234, 249, 268, 285, 286, 300, 305, 308, 310, 323, 348, 379, 394, 417, 432, 495, 499, 518, 535, 540, 545, 566, 573, 697, 760, 850, 857, 873, 881, 904, 917, 982, 982], "ζ = 1/2": [29, 29, 66, 66, 97, 97, 128, 128, 161, 161, 191, 191, 206, 206, 233, 233, 254, 254, 283, 283, 302, 302, 311, 311, 336, 336, 393, 393, 417, 417, 496, 496, 529, 529, 541, 541, 569, 569, 730, 730, 855, 855, 877, 877, 910, 910, 983, 983]}}, "density_of_states": {"bin_width_cm-1": 100, "percent_of_modes": [6, 16, 20, 13, 8, 14, 1, 2, 10, 5, 1], "percent_imaginary": 2.6}, "mean_frequency_cm-1": null, "zero_point_energy_meV_per_atom": null, "vibrational_entropy_J_per_K_mol_atoms": null, "isochoric_heat_capacity_J_per_K_mol_atoms": null}, "structure": {"cell": {"a": 6.738, "b": 8.904, "c": 7.367, "beta": 113.47}, "sites": [["Ca", "4e", 0, 0.3342, 0.25], ["Hf", "4a", 0, 0, 0], ["Si", "4e", 0, 0.6795, 0.25], ["O", "4e", 0, 0.0867, 0.25], ["O", "8f", 0.1064, 0.2141, 0.6302], ["O", "8f", 0.1753, 0.4345, 0.907]], "relaxed_in": "r²SCAN", "starting_structure": "a calculated one from the Alexandria database"}, "ground_state": {"method": "r²SCAN", "program": "our DFT code", "energy_above_hull_meV_per_atom": 7, "magnetic_order": "none"}, "notes_on_the_results": {"notes": ["There are imaginary modes at 4 of the 6 wavevectors that were calculated. The lowest calculated mode is 62i cm⁻¹ at the zone-boundary point q = (1, 0, 0) ≡ (0, 1, 0). It has 77% of its kinetic energy on Ca, 12% on Hf and 10% on O, and moves the atoms mostly along c. Ca moves furthest. So the crystal would distort at 0 K, unless zero-point motion prevents it. Heat can make such a structure stable, which harmonic phonons can't show.", "The sums over the modes don't count as values, since they need every mode to be real. With every imaginary mode, which is 2.6% of all, taken as a real one of the same size, the sums over the zone give a mean frequency of 413 cm⁻¹, a zero-point energy of 76.8 meV per atom, and at 298 K an entropy of 19.4 and a heat capacity of 17.8 J/(K·mol of atoms). The lowest gap in the spectrum runs from 779 to 848 cm⁻¹."]}, "run_times": {"this_property": ["Our DFT code, r²SCAN single point, 31 runs (16 atoms, 4×4×4 k-mesh): 15 to 23 s each on 4 vCPUs (AMD EPYC), summing to 11 min.", "Our DFT code, r²SCAN single point, 92 runs (32 atoms, 32 k-points): 11 to 19 s each on 16 vCPUs (AMD EPYC), summing to 24 min.", "Our DFT code, r²SCAN DFPT permittivity and Born charges with their ground state (16 atoms, 48 k-points, further k-points of its own for the field's response): 16 s on 16 vCPUs (AMD EPYC).", "phonopy, phonon spectrum and thermal properties from given force constants (16 atoms): 14 s on 4 vCPUs (Intel Xeon).", "phonopy, phonon density of states from given force constants (16 atoms): 6 s on 4 vCPUs (Intel Xeon).", "phonopy, phonon dispersion from given force constants (16 atoms): 2 s on 4 vCPUs (Intel Xeon).", "Together these used 7.1 vCPU-hours."]}}